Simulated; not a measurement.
{"film": "amorphous In–Ga–Zn oxide (In:Ga:Zn = 2:1:3)", "defect": "an oxygen vacancy", "method": "Plane-wave PAW DFT in VASP 6.6.1, with the potentials In_d, Ga_d_GW, Zn, O and H, at 450 eV, in a periodic amorphous cell of about 72 metal atoms, made self-consistent at the one k-point (¼, ¼, ¼). Each run begins with a rough one in PBEsol, which in a charged cell gives a BRMIX warning, as it starts from neutral atoms. Every run is a single point at a structure that r²SCAN relaxed in our DFT code, in a cell that a learned potential had quenched. A defect's structure is a minimum from a search about one site. It needn't be the lowest there, nor its charge the stable one. The cell has one defect for about 100 O, and a uniform background cancels any charge. Its O are matched to the perfect film's by the least movement, which also names any vacant site, and a distance from the defect is from the nearest of that site and its H. r²SCAN and LAK are meta-GGAs, and HSE06 is a screened hybrid. A hyperfine coupling, as ESR or ENDOR sees it, is between the cell's one unpaired electron and a nucleus, with the atoms at rest, scalar relativity and no spin–orbit coupling. It has an isotropic (Fermi contact) part and a dipolar one, and its principal values include both. The core's polarisation is included for O, and left out for the metals. The nuclear g-factors are 5.586 for ¹H, −0.758 for ¹⁷O, 1.231 for ¹¹⁵In, 1.344 for ⁶⁹Ga and 0.350 for ⁶⁷Zn, from PySCF's table. An atom's spin is that within its own sphere, so the atoms' spins add up to less than one, and H's small sphere holds only about 37% of a neutral H atom's. The spread is the share of the atoms over which the spin lies, by the participation ratio of their spins' sizes. The pattern's standard deviation is that in field of all the ESR lines together, resolved splittings included, from the couplings of all the cell's In, Ga and H, taken as those isotopes, over all directions, at a g of 2 and in a much greater field. It isn't one line's width, and where one nucleus gives most of it, ESR may see separate lines. In, Ga and Zn count as bonded to O within 2.65, 2.35 and 2.5 Å, and to H within 2.45, 2.2 and 2.25, and H to O within 1.3.", "film's_making": "The film is modelled by 7 cubic, periodic and stoichiometric cells of 162 atoms, with no surface and no hydrogen of their own. A learned potential cooled each from a melt, at 10 K/ps from 1,900 to 700 K, at no pressure. 3 more of this film's cells were dropped for beginning to crystallise. r²SCAN relaxed the cells to zero pressure, though a cube keeps a shear stress of about 1 GPa, and aged them: it put a vacancy (neutral, and +2) or a proton at each O, or a hydride beside each metal atom, relaxed, undid that and relaxed again, and kept any form that was over 0.04 eV lower with no O–O or metal–metal bond. A wider search can still find lower ones. A sputtered or ALD film isn't made so, and its structure may differ.", "known_errors": "Such a form is almost never the stable one, and many sites have none. Of about 2,100, 99% lay over the mean of the two neighbouring charges in HSE06, and a neutral H atom by 1.7 to 3.2 eV. In eight small radicals in r²SCAN, each element's largest principal values were on average within 3% of those of PySCF with all electrons. In another, whose spin lies in a p orbital of O, r²SCAN's isotropic part there was 50% too large, and HSE06's 4%. At a Zn with spin in its d shell, the core's term that is left out can exceed the isotropic coupling. In six defects' cells in r²SCAN, four k-points moved the largest isotropic coupling by at most 3%, though in three the gap closed, so a larger cell, which wasn't tried, might not hold the electron so. LAK's and HSE06's values are at r²SCAN's structure, and would differ at their own. No second code has repeated a film.", "lab_check": "Against the largest principal values at ten nuclei, of interstitial Zn in ZnSe, H in CaF₂, muonium in MgO and the radicals ZnH, GaO and InO, HSE06's median miss was 5%, with eight within 30%, which passes our bars of 15% and three quarters. r²SCAN's was 5%, and LAK's 6%. But the only Ga and In among them, in GaO and InO, were 46 and 68% too small in HSE06, 30 and 44% in r²SCAN, and 10 and 12% in LAK. We found no measured coupling of a vacancy, or in a film.", "series": "Hyperfine couplings: oxygen vacancies in amorphous In–Ga–Zn oxide (In:Ga:Zn = 2:1:3)", "cell": {"name": "cell 3, site 74", "atoms_with_no_defect": "In24 Ga12 Zn36 O90", "side_Å": 12.69, "film's_density_g/cm³": 6.06}, "charge": "+1", "metals_about_the_vacant_site_in_the_perfect_film": "In2GaZn", "atoms_within_4_Å_of_the_defect_or_described_below,_by_their_numbers_in_this_cell,_xyz_in_Å": "the vacant site: 0.00 0.00 0.00; In 9: 1.81 0.30 0.48; Zn 54: -0.95 1.87 0.58; Ga 26: -0.80 -1.28 1.72; O 73: -1.16 0.62 2.10; O 93: 2.13 -0.54 -1.59; In 0: 0.60 0.34 -2.69; O 90: -0.06 -2.85 0.98; O 152: -2.47 1.67 -0.46; O 115: -1.13 -0.71 -2.96; O 105: 2.70 -1.49 1.04; O 143: 1.92 1.30 2.37; O 137: -2.59 -1.68 1.50; O 117: 0.28 -1.32 3.22; O 155: 0.08 3.32 1.14; O 132: 2.97 1.96 -0.09; O 119: -0.04 2.31 -2.74; Zn 69: 0.28 1.24 3.44; Zn 51: 3.15 -2.06 -0.70; Ga 30: -1.26 -2.52 -2.71; Zn 62: -3.51 -1.88 -0.20; O 131: 0.27 -3.31 -2.23; In 19: 3.70 -0.66 -3.28; In 11: 5.05 1.60 -0.50", "electrons": "one more than O²⁻, OH⁻, H⁻ and H₂ need", "spin's_spread": {"r²SCAN": 0.06, "LAK": 0.055, "HSE06": 0.047}, "atom_with_the_most_spin_in_its_sphere": {"r²SCAN": "In 9", "LAK": "In 9", "HSE06": "In 9"}, "nuclei,_which_are_any_H_and_the_atoms_with_the_most_spin_or_contact_density": [{"nucleus": "¹¹⁵In of atom 9", "neighbours": "O at 2.07, 2.10, 2.15 and 2.25 Å; nearest metal Zn at 2.95 Å", "from_the_defect_Å": 1.9, "in_the_perfect_film": "O at 2.05, 2.07, 2.10, 2.13 and 2.27 Å; nearest metal Zn at 2.92 Å", "moved_from_there_Å": 0.22, "spin_in_s,_p_and_d": {"r²SCAN": "0.085 0.079 0.006", "LAK": "0.091 0.088 0.003", "HSE06": "0.102 0.081 0.008"}, "isotropic_coupling_MHz": {"r²SCAN": 2580, "LAK": 2636, "HSE06": 2829}, "principal_values_MHz": {"r²SCAN": [2497, 2500, 2744], "LAK": [2545, 2550, 2813], "HSE06": [2738, 2742, 3007]}}, {"nucleus": "¹⁷O of atom 93", "neighbours_(and_how_many_O_each_metal_has)": "Zn at 2.03 Å (4 O), In at 2.08 Å (4 O), In at 2.25 Å (4 O), In at 2.31 Å (6 O)", "from_the_defect_Å": 2.71, "in_the_perfect_film": "Zn at 2.00 Å (4 O), In at 2.10 Å (5 O), In at 2.19 Å (6 O), In at 2.27 Å (5 O)", "moved_from_there_Å": 0.16, "spin_in_s,_p_and_d": {"r²SCAN": "0.007 0.059 0.000", "LAK": "0.007 0.064 0.000", "HSE06": "0.008 0.059 0.000"}, "isotropic_coupling_MHz": {"r²SCAN": -63.4, "LAK": -64.4, "HSE06": -67.4}, "principal_values_MHz": {"r²SCAN": [-51.7, -52.2, -86.3], "LAK": [-53.0, -53.5, -86.9], "HSE06": [-54.9, -55.7, -91.5]}}, {"nucleus": "¹⁷O of atom 73", "neighbours_(and_how_many_O_each_metal_has)": "Ga at 1.97 Å (4 O), Zn at 1.98 Å (3 O), Zn at 1.98 Å (4 O), Zn at 2.06 Å (4 O)", "from_the_defect_Å": 2.48, "in_the_perfect_film": "Zn at 1.90 Å (4 O), Zn at 1.98 Å (4 O), Zn at 2.00 Å (4 O), Ga at 2.11 Å (5 O)", "moved_from_there_Å": 0.23, "spin_in_s,_p_and_d": {"r²SCAN": "0.005 0.043 0.000", "LAK": "0.005 0.047 0.000", "HSE06": "0.005 0.041 0.000"}, "isotropic_coupling_MHz": {"r²SCAN": -40.5, "LAK": -43.9, "HSE06": -42.3}, "principal_values_MHz": {"r²SCAN": [-31.7, -32.1, -57.7], "LAK": [-35.1, -35.2, -61.4], "HSE06": [-33.4, -33.9, -59.5]}}, {"nucleus": "⁶⁷Zn of atom 54", "neighbours": "O at 1.86, 1.86 and 1.98 Å; nearest metal Zn at 3.01 Å", "from_the_defect_Å": 2.18, "in_the_perfect_film": "O at 1.90, 1.92, 2.00 and 2.04 Å; nearest metal Ga at 2.98 Å", "moved_from_there_Å": 0.15, "spin_in_s,_p_and_d": {"r²SCAN": "0.001 0.011 0.015", "LAK": "-0.001 0.011 0.016", "HSE06": "0.002 0.012 0.012"}, "isotropic_coupling_MHz": {"r²SCAN": 3.1, "LAK": -4.5, "HSE06": 7.4}, "principal_values_MHz": {"r²SCAN": [0.7, -2.3, 10.9], "LAK": [4.2, -7.1, -10.5], "HSE06": [2.3, 4.7, 15.2]}}, {"nucleus": "¹¹⁵In of atom 19", "neighbours": "O at 2.08, 2.14, 2.19, 2.21, 2.31 and 2.41 Å; nearest metal Zn at 2.99 Å", "from_the_defect_Å": 4.99, "in_the_perfect_film": "O at 2.09, 2.15, 2.18, 2.19, 2.21 and 2.52 Å; nearest metal Zn at 3.01 Å", "moved_from_there_Å": 0.06, "spin_in_s,_p_and_d": {"r²SCAN": "0.005 0.003 0.001", "LAK": "0.005 0.003 0.001", "HSE06": "0.005 0.003 0.001"}, "isotropic_coupling_MHz": {"r²SCAN": 147, "LAK": 121, "HSE06": 131}, "principal_values_MHz": {"r²SCAN": [143, 144, 154], "LAK": [117, 117, 129], "HSE06": [127, 127, 138]}}, {"nucleus": "¹¹⁵In of atom 0", "neighbours": "O at 2.04, 2.06, 2.07 and 2.08 Å; nearest metal In at 3.31 Å", "from_the_defect_Å": 2.78, "in_the_perfect_film": "O at 2.05, 2.10, 2.11, 2.13 and 2.49 Å; nearest metal In at 3.30 Å", "moved_from_there_Å": 0.31, "spin_in_s,_p_and_d": {"r²SCAN": "0.002 0.000 0.002", "LAK": "0.001 -0.002 0.002", "HSE06": "0.003 0.000 0.002"}, "isotropic_coupling_MHz": {"r²SCAN": 73.6, "LAK": 30.9, "HSE06": 71.9}, "principal_values_MHz": {"r²SCAN": [69.9, 70.6, 80.4], "LAK": [26.7, 28.2, 37.9], "HSE06": [67.5, 68.4, 79.9]}}, {"nucleus": "¹¹⁵In of atom 11", "neighbours": "O at 2.08, 2.13, 2.13, 2.15 and 2.33 Å; nearest metal Zn at 2.99 Å", "from_the_defect_Å": 5.32, "in_the_perfect_film": "O at 2.09, 2.11, 2.13, 2.15 and 2.32 Å; nearest metal Zn at 3.02 Å", "moved_from_there_Å": 0.03, "spin_in_s,_p_and_d": {"r²SCAN": "0.002 0.001 0.000", "LAK": "0.001 0.001 0.000", "HSE06": "0.002 0.001 0.000"}, "isotropic_coupling_MHz": {"r²SCAN": 51.4, "LAK": 40.9, "HSE06": 45.6}, "principal_values_MHz": {"r²SCAN": [50.3, 50.4, 53.5], "LAK": [39.8, 39.8, 43.2], "HSE06": [44.5, 44.6, 47.9]}}], "ESR_pattern's_standard_deviation_mT": {"whole": {"r²SCAN": 265.7, "LAK": 271.2, "HSE06": 291.0}, "without_the_nucleus_that_adds_most": {"r²SCAN": 19.0, "LAK": 14.3, "HSE06": 16.9}}, "run_times": ["r²SCAN single point with spin, and hyperfine couplings, in VASP (161 atoms): 1,747 s on 16 vCPUs (AMD EPYC).", "LAK single point with spin, and hyperfine couplings, in VASP (161 atoms): 2,891 s on 16 vCPUs (AMD EPYC).", "HSE06 single point with spin, and hyperfine couplings, in VASP (161 atoms): 3,305 s on 32 vCPUs (Intel Xeon)."]}